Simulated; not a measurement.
{"formula": "CaAgAu2Ga", "space_group": "I-4m2", "property": "Mössbauer parameters", "of": {"nucleus": "197Au"}, "method": {"name": "r²SCAN", "program": "dft", "known_error": "Those of linear gold(I) were 11 to 38% too small, and those of square-planar gold(III) up to 1.9 mm/s off, most of all where the measured one is near zero."}, "notes": ["Spin–orbit coupling is left out, which can move the gradients at and beside Au. In our tests it moved some heavy elements' by next to nothing, and Bi's in Bi₂Se₃ by over half.", "The line was fitted to shifts from −1.47 to +2.45 mm/s, so one outside that range may be further off."], "structure": {"cell": {"a": 4.031, "c": 12.863}, "sites": [["Ca", "2a", 0, 0, 0], ["Ag", "2c", 0, 0.5, 0.25], ["Au", "4e", 0, 0, 0.3948], ["Ga", "2d", 0, 0.5, 0.75]], "relaxed_in": "r²SCAN", "starting_structure": "a calculated one from the Alexandria database"}, "values": {"sites": {"Au": {"isomer_shift_mm_per_s": null, "quadrupole_splitting_mm_per_s": -2.75, "Vzz_1e21_V_per_m2": -25.9, "asymmetry": 0.14, "Vzz_axis": "along c (towards a neighbouring Au)"}}}, "ground_state": {"method": "r²SCAN", "program": "dft", "energy_above_hull_meV_per_atom": 79, "magnetic_order": "none"}, "notes_on_the_results": {"notes": ["The parameters are for atoms at rest. Velocities are for the γ ray of 77.3 keV. The splitting has the sign of eQVzz, for the ground level's tabulated quadrupole moment Q of +547 mb (Stone, IAEA, INDC(NDS)-0833, 2021).", "At Au the isomer shift comes out as +4.56 mm/s.", "By Löwdin's projections in the DFT code, Au's d orbitals hold 9.69 electrons, and dxy + dx²−y² − (dxz + dyz)/2 − dz² is +0.03, with z along the axis of Vzz. These counts move charge from anions to cations, so they compare only between sites with like neighbours, and to about 0.03 electron. A positive imbalance makes Vzz more positive, but uneven p orbitals, which aren't counted, often outweigh it.", "The isomer shift is against a source in Pt, from the density at the nucleus by a straight line that is fitted to the measured shifts of 12 sites. It misses those by nearly a fifth of their range, so the shift isn't given as a value."]}, "run_times": {"this_property": ["r²SCAN single point with electric field gradients (5 atoms, 4,000 k-points): 2.8 min on 4 vCPUs (Intel Xeon).", "r²SCAN single point with electric field gradients on a coarser k-mesh as a check (5 atoms, 1,944 k-points): 15 s on 4 vCPUs (Intel Xeon).", "r²SCAN single point (5 atoms, 864 k-points): 28 s on 4 vCPUs (AMD EPYC).", "Together these used 14 vCPU-minutes."]}}